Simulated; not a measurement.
{"formula": "K2SrZn2H8", "space_group": "R-3m", "property": "orbital make-up of the electronic states", "method": {"name": "r²SCAN, with Löwdin's projections of the states", "program": "our DFT code", "known_error": "In our tests on 61 crystals, our DFT code and VASP agreed within 0.05 eV on a centre and 1 point on a share nine times in ten, but another choice of orbitals often changes a share by 10 to 60% of itself, and typically moves a centre by 0.1 eV, or by 0.3 for an early metal's d and 0.7 for a metal's p."}, "notes": ["Our DFT code projects the states on free atoms' orbitals, made orthogonal by Löwdin's method, and our own script averages over energy, so counts and shares are approximate.", "A shell's centre is the mean energy of the middle 80% of its filled states, over all its element's atoms, and its marks are the means around their 10% and 90% points. Its count includes its share of the bonds, so a formally empty shell has one too.", "In our tests against measurement (in arXiv:1505.05245 and arXiv:2007.11150), r²SCAN put the d states of Zn and Cd 1.6 to 3.2 eV too high.", "Energies are from the valence-band top, and states are counted down to −12 eV, or −17 for K 3p and Zn 3d. A shell may have gaps between its marks, so its centre is a mean and needn't be a level. Weight in a distant band can pull a mark far out, and the centre too.", "The shares of the highest filled and the lowest empty state are means over any states that are degenerate with them. Those within 0.3 eV can differ, since a flatter band nearby can outweigh that state.", "The rest of the states lies in shells that aren't named, such as most elements' outer s, or in no orbital, as between the atoms. Most metals' empty p shells aren't projected on, so their neighbours' counts and shares take in part of that weight.", "The empty d shell of Sr is projected on for the shares, and not for the counts.", "The d shell of Sr is wide enough to take in part of the neighbours' states, so its weight in the filled states can be too high.", "The remaining notes are on the crystal's structure and ground state.", "The gap in r²SCAN is typically 20 to 30% too narrow, by our tests."], "structure": {"cell": {"a": 5.408, "c": 21.438}, "sites": [["K", "6c", 0, 0, 0.2032], ["Sr", "3a", 0, 0, 0], ["Zn", "6c", 0, 0, 0.4019], ["H", "6c", 0, 0, 0.3258], ["H", "18h", 0.1654, 0.8346, 0.573]], "relaxed_in": "r²SCAN", "starting_structure": "a calculated one, made by putting other elements into a structure from the Materials Project or the Crystallography Open Database and relaxing it with the learned potential PET-OMat"}, "values": {"filled_shells": {"K 3p": {"electrons_per_atom": 6.0, "centre_eV": -12.69, "lower_mark_eV": -12.9, "upper_mark_eV": -12.5}, "Zn 3d": {"electrons_per_atom": 10.0, "centre_eV": -5.12, "lower_mark_eV": -5.4, "upper_mark_eV": -4.2}, "H 1s": {"electrons_per_atom": 1.6, "centre_eV": -1.67, "lower_mark_eV": -5.1, "upper_mark_eV": -0.2}}, "shares_within_0.3_eV_of_the_valence_band_top_percent": {"H 1s": 82, "Zn 3d": 8, "Sr 4d": 5, "the rest": 5}, "shares_within_0.3_eV_of_the_conduction_band_bottom_percent": {"Sr 4d": 64, "H 1s": 3, "Zn 3d": 1, "the rest": 33}, "shares_of_the_highest_filled_state_percent": {"H 1s": 83, "Zn 3d": 9, "Sr 4d": 4, "the rest": 4}, "shares_of_the_lowest_empty_state_percent": {"Sr 4d": 80, "H 1s": 3, "Zn 3d": 1, "the rest": 16}}, "ground_state": {"method": "r²SCAN", "program": "our DFT code", "energy_above_hull_meV_per_atom": 10, "magnetic_order": "none"}, "notes_on_the_results": {"notes": ["The highest energy at which K 3p holds most of the states is −12.48 eV, and the next band begins 6.75 eV above that."]}, "run_times": {"this_property": ["Our DFT code, r²SCAN single point with density of states, 2 runs (13 atoms, 6×6×6 k-mesh, 12×12×12 k-mesh for the density of states): 7 to 20 s each on 16 vCPUs.", "Of these, the runs added for the analysis of the shells (methods run: r²SCAN) used 5.3 vCPU-minutes.", "Of these, the runs added for the analysis of the band edges (methods run: r²SCAN) used 1.9 vCPU-minutes.", "A calculation may also rest on runs that weren't added for it."]}}